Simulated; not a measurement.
{"formula": "SrGaZr2N4", "space_group": "Cmcm", "property": "band gap", "method": {"name": "HSE06, without phonons or spin–orbit coupling", "program": "dft", "known_error": "In our tests HSE06 closed several narrow gaps, of up to 0.3 eV, and an optical one of 0.75 eV. A zero can also be false where the real crystal has a lower symmetry."}, "notes": ["The calculation keeps the crystal's symmetry, so it could miss a gap that needs orbitals or charges to order, or atoms to pair."], "values": {"band_gap_eV": 0.0}, "structure": {"cell": {"a": 3.297, "b": 11.336, "c": 11.366}, "sites": [["Sr", "4c", 0, 0.0981, 0.25], ["Ga", "4c", 0, 0.8285, 0.25], ["Zr", "8f", 0, 0.3709, 0.0397], ["N", "4a", 0, 0, 0], ["N", "4c", 0, 0.4203, 0.25], ["N", "8f", 0, 0.2659, 0.611]], "relaxed_in": "r²SCAN", "starting_structure": "a calculated one from the Alexandria database"}, "ground_state": {"method": "r²SCAN", "program": "dft", "energy_above_hull_meV_per_atom": 75, "band_gap_eV": 0.0, "magnetic_order": "none"}, "run_times": {"this_property": ["HSE06 single point with band energies (16 atoms, 96 k-points, bands at 5 k-points): 31 s on 16 vCPUs (AMD EPYC)."]}}